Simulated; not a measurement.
{"formula": "CsTe4", "space_group": "P2_1/c", "property": "effective masses", "method": {"name": "r²SCAN+rVV10 without spin–orbit coupling or phonons, as the bare bands' conductivity masses, averaged over each edge's carriers at 300 K", "program": "The DFT code and BoltzTraP2 26.3.1", "known_error": "In our tests against HSE06 with spin–orbit coupling, r²SCAN's mean masses were 8% off for the electrons of 12 semiconductors and 13% off for the holes of nine, which were mostly too light."}, "notes": ["A carrier's mass is the harmonic mean over directions.", "The distance to the next band is the least at one k-point, among the states within 0.1 eV of the edge.", "Spin–orbit coupling on its heavy atoms can change the masses markedly.", "Coordinates of k are in the reciprocal axes of the conventional cell.", "The remaining notes are on the crystal's structure and ground state.", "Without spin–orbit coupling, a narrow gap in r²SCAN+rVV10 of a compound of Sb, Te, Hg or Tl can be too wide as well as too narrow."], "structure": {"cell": {"a": 7.907, "b": 7.283, "c": 14.117, "beta": 94.49}, "sites": [["Cs", "4e", 0.1423, 0.1214, 0.3486], ["Te", "4e", 0.1226, 0.6133, 0.4644], ["Te", "4e", 0.3427, 0.5168, 0.2117], ["Te", "4e", 0.3779, 0.559, 0.6248], ["Te", "4e", 0.4581, 0.1936, 0.567]], "relaxed_in": "r²SCAN+rVV10", "starting_structure": "a calculated one from the Materials Project"}, "values": {"electron_mass_mₑ": 0.68, "electron_masses_by_direction_mₑ": {"along b": 0.31, "at 11° from the normal to the ab plane": 1.1, "at 11° from a": 4.8}, "electron_density_of_states_mass_mₑ": 1.3, "effective_density_of_conduction_states_at_300_K_per_cm3": 3.7e+19, "conduction_bottom_at": "zone-boundary point k = (0.5, 0, 0)", "distance_to_the_next_conduction_band_eV": 0.01, "hole_mass_mₑ": 0.31, "hole_masses_by_direction_mₑ": {"along b": 0.16, "at 2° from [101]": 0.34, "at 24° from a": 2.6}, "hole_density_of_states_mass_mₑ": 0.51, "effective_density_of_valence_states_at_300_K_per_cm3": 9.2e+18, "valence_top_at": "zone-boundary point k = (0.5, 0, 0)", "distance_to_the_next_valence_band_eV": 0.44}, "ground_state": {"method": "r²SCAN+rVV10", "program": "dft", "energy_above_hull_meV_per_atom": 0, "magnetic_order": "none"}, "run_times": {"this_property": ["r²SCAN+rVV10 single point with band energies, 6 runs (20 atoms, 36 k-points): from 18 s (bands at 26 k-points) to 2.0 min (bands at 320 k-points) on 16 vCPUs, summing to 7.8 min.", "BoltzTraP2, band interpolation and Boltzmann transport (20 atoms, 6 bands, 663 irreducible k-points): 15 s on 4 vCPUs (AMD EPYC).", "Together these used 2.1 vCPU-hours."]}}